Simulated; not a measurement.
{"formula": "K2IrF6", "space_group": "P-3m1", "property": "altermagnetism and spin splitting", "method": {"name": "r²SCAN", "program": "dft", "known_error": "Its classing of a given order agreed with a second analysis for all 137 antiferromagnets in our tests, so it is as sure as the calculated order and structure."}, "notes": ["These values belong to the calculated collinear order, which may well not be the real one, and another order would have others.", "The values leave out spin–orbit coupling.", "The remaining notes are on the crystal's structure and ground state.", "With spin–orbit coupling a gap in r²SCAN is usually too narrow, so it needn't be nearer the real one than the gap without.", "The magnetic orders were compared without spin–orbit coupling, which is strong on Ir, and can change which is lowest.", "r²SCAN can choose the wrong magnetic order, or give one to a crystal that really has none."], "caution": "The crystal's structure or ground state is in some doubt; see the notes after the results.", "structure": {"cell": {"a": 5.766, "c": 4.583}, "sites": [["K", "2d", "1/3", "2/3", 0.2863], ["Ir", "1a", 0, 0, 0], ["F", "6i", 0.1637, 0.8363, 0.7693]], "relaxed_in": "r²SCAN", "starting_structure": "a measured one from the Crystallography Open Database"}, "values": {"is_altermagnet": false, "largest_spin_moment_within_a_sphere_μB": 0.52}, "ground_state": {"method": "r²SCAN", "program": "dft", "energy_above_hull_meV_per_atom": 0, "magnetic_order": "antiferromagnetic"}, "notes_on_the_results": {"notes": ["In the calculated order, spins are opposed in all of the Ir–Ir pairs at 4.58 Å and in 2/3 at 5.77 Å. The real crystal's pattern can be another.", "It isn't an altermagnet, since a translation takes one spin's atoms to the other's, which makes the two spins' bands the same at every k-point. None of the orders that were searched is one.", "The remaining notes are on the crystal's structure and ground state.", "Learned potentials relaxed some other structures of this formula and put them higher, and DFT didn't calculate them, so one may still be lower.", "Without a U, the gap in r²SCAN of a compound with moments on an open d shell can be several times too narrow.", "Spin–orbit coupling takes the ground state's largest spin moment from 0.52 to 0.26 μB."]}}